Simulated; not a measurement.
{"formula": "Cs2ZnF4", "space_group": "I4/mmm", "property": "effective masses", "method": {"name": "r²SCAN without spin–orbit coupling or phonons, as the bare bands' conductivity masses, averaged over each edge's carriers at 300 K", "program": "The DFT code and BoltzTraP2 26.3.1", "known_error": "We have no test on bands as narrow as its holes', whose masses depend strongly on the functional, and whose real carriers often hop as small polarons, while in our tests the electrons' masses of 12 semiconductors were 8% off HSE06's."}, "notes": ["A carrier's mass is the harmonic mean over directions.", "The distance to the next band is the least at one k-point, among the states within 0.1 eV of the edge.", "Values are capped at 50 mₑ. A heavier mass is only rough, and the interpolation's noise can make it far too light.", "Coordinates of k are in the reciprocal axes of the conventional cell.", "The remaining notes are on the crystal's structure and ground state.", "The gap of a halide in r²SCAN is typically 25 to 35% too narrow, by our tests."], "caution": "The crystal's structure or ground state is in some doubt; see the notes after the results.", "values": {"electron_mass_mₑ": 0.47, "electron_masses_by_direction_mₑ": {"in the ab plane": 0.48, "along c": 0.46}, "electron_density_of_states_mass_mₑ": 0.47, "effective_density_of_conduction_states_at_300_K_per_cm3": 8e+18, "conduction_bottom_at": "Γ", "distance_to_the_next_conduction_band_eV": 1.4, "hole_mass_mₑ": 4.0, "hole_masses_by_direction_mₑ": {"in the ab plane": 2.7, "along c": "over 50"}, "hole_density_of_states_mass_mₑ": 19, "effective_density_of_valence_states_at_300_K_per_cm3": 2.1e+21, "valence_top_at": "zone-boundary point k = (0.5, 0.5, 0)", "distance_to_the_next_valence_band_eV": 0.07}, "structure": {"cell": {"a": 4.265, "c": 14.504}, "sites": [["Cs", "4e", 0, 0, 0.3526], ["Zn", "2a", 0, 0, 0], ["F", "4c", 0, 0.5, 0], ["F", "4e", 0, 0, 0.1359]], "relaxed_in": "r²SCAN", "starting_structure": "a calculated one, made by putting other elements into a structure from the Materials Project or the Crystallography Open Database and relaxing it with the learned potential PET-OMat"}, "ground_state": {"method": "r²SCAN", "program": "dft", "energy_above_hull_meV_per_atom": 0, "magnetic_order": "none"}, "notes_on_the_results": {"notes": ["Holes, whose edge lies at the zone-boundary point k = (0.5, 0.5, 0): 2.68 mₑ in the ab plane and 200 along c, with a harmonic mean of 3.99. Their density-of-states mass, with all bands and valleys, is 19.3 mₑ. At the edge's own wavevector, the next band lies 0.08 eV lower. Among the states within 0.1 eV of the edge, that vertical distance falls to about 0.07 eV.", "The remaining notes are on the crystal's structure and ground state.", "Learned potentials relaxed some other structures of this formula and put them higher, and DFT didn't calculate them, so one may still be lower."]}, "run_times": {"this_property": ["r²SCAN single point with band energies, 4 runs (7 atoms, 64 k-points): from 4 s (bands at 12 k-points) to 15 s (bands at 222 k-points) on 4 vCPUs (AMD EPYC), summing to 37 s.", "r²SCAN single point with band energies, 2 runs (7 atoms, 64 k-points, bands at 320 k-points): 9 to 11 s each on 16 vCPUs (AMD EPYC).", "BoltzTraP2, band interpolation and Boltzmann transport (7 atoms, 3 bands, 495 irreducible k-points): 23 s on 4 vCPUs (AMD EPYC).", "Together these used 9.3 vCPU-minutes."]}}